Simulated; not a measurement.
{"reaction": "MoCl4(thf)2 → MoCl4(thf) + THF", "what": "Loss of thf from tetrachlorobis(tetrahydrofuran)molybdenum as a neutral molecule, in the gas", "ligands": {"thf": "tetrahydrofuran"}, "about": "Each species is calculated as one uncharged molecule in vacuum, in its lowest form found, whatever its form in a real solid, liquid or vapour. Molecules are chosen to fill series, and some have never been made.", "series": ["Loss of L from MoCl4L2 as a neutral molecule, in the gas"], "method": {"program": "The DFT code, in Gaussian basis sets, with all electrons and scalar relativity (X2C).", "structures": "Shapes, conformers and spins were searched with the learned potential OrbMol-v2. The lowest few of each spin were then relaxed in PBE0-D3(BJ), which also gave the harmonic vibrations. That used x2c-TZVPPall on C and H, and the energies' basis on other atoms.", "energies": "Single points on those structures, each with a search for lower electronic states, in x2c-TZVPPall (quadruple zeta from K on) with added diffuse functions, and with no counterpoise correction. Open shells are unrestricted, and so is a singlet where that lowers it. Each species has the spin that is lowest in ωB97M-V, which is the main method. ωB97M(2) is a double hybrid. Its second-order term can fail badly for a partly filled d shell, above all in the first row.", "thermal_terms": "An ideal gas at 1 bar, of rigid rotors with PBE0-D3(BJ)'s unscaled harmonic vibrations. The entropy of modes under about 100 cm⁻¹ is damped by Grimme's formula. Only one conformer counts, so entropies and free energies of floppy molecules are rough. All the methods share these terms, and the spin–orbit shift.", "charges_and_bond_orders": "Intrinsic charges and spin populations come from the DFT code's own form of intrinsic atomic orbitals, and bond orders are Wiberg–Mayer indices in similar orbitals.", "spin_orbit_coupling": "Its shift is that of self-consistent two-component PBE0, in a triple-zeta basis with spin–orbit core potentials on heavy atoms. A light degenerate radical has its first-order lowering instead, and a free F, Cl or Br atom has its hydride's shift plus that lowering (an atom's from the DFT code's built-in PBE atom)."}, "check_against_measurements": "On 25 measured binding enthalpies of neutral ligands (mostly CO on transition metals, and amines and ethers on group 13), ωB97M-V is off by a mean of 13 kJ/mol (12%), and misses the marks that were set beforehand. Its changes between like molecules are 52% off, and 23 of the 27 clear ones have the right sign. The other methods' mean errors are PBE0-D3(BJ) 14% (a miss), r²SCAN-D4 17% (a miss), ωB97M(2) 27% (a miss), CCSD(T) 9.9% on 18. CCSD(T)'s leaves out 2 cases with a free Cu atom or opposed spins, withheld by a rule made after this check showed that such values can be far off.", "check_of_the_search": "Of 139 random reactions that were searched again, with 2.5 times the effort and other random starts, 0 of 263 species and 2 of 32 saddles came out over 4 kJ/mol lower. The largest fall in a barrier was 41 kJ/mol (13%). The reaction enthalpies moved by a mean of 0.1 kJ/mol (0.04%). That leaves out 1 whose repeat hadn't ended.", "products_less_reactants": {"enthalpy_at_298_K_kJ_per_mol": {"ωB97M-V": 75.4, "PBE0-D3(BJ)": 67.1, "r²SCAN-D4": 66.8, "ωB97M(2)": 79.0}, "agreement": "The 4 values agree on its sign. They span 12 kJ/mol, or 16% of ωB97M-V's.", "its_parts_kJ_per_mol": {"ωB97M-V electronic energy": 82.4, "spin–orbit shift": 0.5, "PBE0-D3(BJ) zero-point energy": -7.7, "heating to 298 K": 0.2}, "PBE0-D3(BJ)_entropy_at_298_K_J_per_mol_K": 209, "ωB97M-V_Gibbs_energy_at_1_bar_kJ_per_mol": {"298 K": 13, "500 K": -29, "700 K": -70}, "D3(BJ)_dispersion's_part_of_PBE0's_value_kJ_per_mol": 28.5}, "the_broken_bond_in_PBE0-D3(BJ)": {"ligand": "thf", "distances_Å": {"Mo–O": 2.055}, "bond_order": 0.48, "relaxed_force_constant_N_per_m": 179, "ligand's_intrinsic_charge_e": 0.28, "ligand's_Bader_charge_e": 0.15, "electronic_energy_to_part_the_unrelaxed_fragments_kJ_per_mol": 181, "their_relaxation_afterwards_kJ_per_mol": {"the rest": -100, "the ligand": -7}}, "ceilings_on_the_rate": {"method": "A rough ceiling, as no path was searched: the equilibrium constant, times the rate at which the two products would rejoin if every collision of hard spheres 5 Å across did so, and at most kT/h. A barrier to rejoining, a change of spin or the need to line up makes the real rate lower, perhaps by powers of ten. It's the forward rate alone, in the high-pressure limit, so a small molecule at a reactor's pressure can be far slower, and a surface far faster. The rates aren't checked against measurements, and an error of 10 kJ/mol changes one 8-fold at 300 °C. The methods share their entropies, whose error can be tenfold too, and isn't in the spread.", "200 °C": {"log10_of_the_rate_per_s": {"ωB97M-V": 12.3, "PBE0-D3(BJ)": 13.0, "r²SCAN-D4": 13.0, "ωB97M(2)": 11.9}, "spread_across_methods_in_powers_of_ten": 1.1, "at the cap that kT/h sets": ["PBE0-D3(BJ)", "r²SCAN-D4"], "in_ωB97M-V": {"set_by": "the products' parting", "ΔH_kJ_per_mol": 73, "log10_of_the_prefactor_of_exp(−ΔH/RT)_per_s": 20.3}}, "300 °C": "In every method it's at the cap that kT/h sets, 10^13.1 per s, so the energies don't limit it.", "400 °C": "In every method it's at the cap that kT/h sets, 10^13.1 per s, so the energies don't limit it."}, "species": [{"species": "MoCl4(thf)2", "name": "tetrachlorobis(tetrahydrofuran)molybdenum", "formula": "C8H16Cl4MoO2", "spin": "triplet", "⟨S²⟩_in_ωB97M-V": 2.01, "spins_tried": ["singlet", "triplet"], "electronic_energies_of_other_low_spins_over_this_one_kJ_per_mol": {"broken-symmetry singlet (a mixture of spins, with ⟨S²⟩ = 0.91 in ωB97M-V)": {"ωB97M-V": 27.5, "PBE0-D3(BJ)": 28.6, "r²SCAN-D4": 30.6, "ωB97M(2)": 25.9}}, "starts_relaxed": {"by the learned potential": 66, "by DFT, until clearly higher": 4}, "in_PBE0-D3(BJ)": {"bonds_to_the_centre": [{"ligand": "Cl", "count": 4, "distances_Å": {"Mo–Cl": 2.357}, "bond_order": 0.71, "relaxed_force_constant_N_per_m": 158, "ligand's_intrinsic_charge_e": -0.46}, {"ligand": "thf", "count": 2, "distances_Å": {"Mo–O": 2.054}, "bond_order": 0.48, "relaxed_force_constant_N_per_m": 179, "ligand's_intrinsic_charge_e": 0.28}], "angles_degrees": {"Cl–Mo–Cl": [89, 91, 180], "Cl–Mo–O": [90], "O–Mo–O": [180]}, "centre's_charge_e": {"intrinsic": 1.27, "Bader": 2.08}, "centre's_intrinsic_spin_population": 1.8, "dipole_moment_D": 0.01, "highest_filled_level_eV": -6.14, "orbital_gap_eV": 2.59, "zero_point_energy_kJ_per_mol": 642.9, "entropy_at_298_K_J_per_mol_K": 593, "strongest_harmonic_infrared_bands_[cm⁻¹,km/mol]": [[285, 68], [363, 285], [896, 433], [1050, 89], [3079, 53]], "atoms_Å": "Mo 0.000 0.000 0.000; Cl -2.013 1.199 -0.259; Cl -1.238 -1.864 0.728; Cl 1.237 1.864 -0.729; Cl 2.014 -1.198 0.260; C 0.715 0.766 4.205; C -0.136 1.980 3.851; C 0.004 2.052 2.349; O 0.142 0.661 1.940; C 0.395 -0.198 3.088; H 1.776 1.024 4.195; H 0.473 0.343 5.180; H -1.178 1.814 4.129; H 0.206 2.897 4.328; H -0.857 2.453 1.817; H 0.907 2.566 2.020; H -0.517 -0.772 3.256; H 1.202 -0.872 2.806; C -0.731 -0.768 -4.201; C 0.127 -1.978 -3.853; C 0.001 -2.051 -2.350; O -0.144 -0.661 -1.940; C -0.406 0.198 -3.086; H -1.791 -1.030 -4.180; H -0.500 -0.344 -5.177; H 1.167 -1.807 -4.140; H -0.214 -2.897 -4.328; H 0.869 -2.446 -1.826; H -0.896 -2.572 -2.014; H -1.211 0.870 -2.799; H 0.504 0.772 -3.261"}}, {"species": "MoCl4(thf)", "name": "tetrachloro(tetrahydrofuran)molybdenum", "formula": "C4H8Cl4MoO", "spin": "triplet", "⟨S²⟩_in_ωB97M-V": 2.011, "spins_tried": ["singlet", "triplet"], "electronic_energies_of_other_low_spins_over_this_one_kJ_per_mol": {"broken-symmetry singlet (a mixture of spins, with ⟨S²⟩ = 0.99 in ωB97M-V)": {"ωB97M-V": 37.3, "PBE0-D3(BJ)": 38.2, "r²SCAN-D4": 42.8, "ωB97M(2)": 36.4}}, "starts_relaxed": {"by the learned potential": 46, "by DFT, until clearly higher": 4}, "in_PBE0-D3(BJ)": {"bonds_to_the_centre": [{"ligand": "Cl", "count": 2, "distances_Å": {"Mo–Cl": 2.252}, "bond_order": 0.95, "relaxed_force_constant_N_per_m": 246, "ligand's_intrinsic_charge_e": -0.31}, {"ligand": "Cl", "count": 1, "distances_Å": {"Mo–Cl": 2.262}, "bond_order": 0.93, "relaxed_force_constant_N_per_m": 234, "ligand's_intrinsic_charge_e": -0.33}, {"ligand": "Cl", "count": 1, "distances_Å": {"Mo–Cl": 2.274}, "bond_order": 0.92, "relaxed_force_constant_N_per_m": 228, "ligand's_intrinsic_charge_e": -0.36}, {"ligand": "thf", "count": 1, "distances_Å": {"Mo–O": 2.249}, "bond_order": 0.26, "relaxed_force_constant_N_per_m": 91, "ligand's_intrinsic_charge_e": 0.15}], "angles_degrees": {"Cl–Mo–Cl": [96, 118, 119, 120], "Cl–Mo–O": [83, 84, 85, 179]}, "centre's_charge_e": {"intrinsic": 1.17, "Bader": 1.94}, "centre's_intrinsic_spin_population": 1.78, "dipole_moment_D": 6.83, "highest_filled_level_eV": -6.72, "orbital_gap_eV": 3.51, "zero_point_energy_kJ_per_mol": 327.9, "entropy_at_298_K_J_per_mol_K": 505, "strongest_harmonic_infrared_bands_[cm⁻¹,km/mol]": [[367, 36], [389, 94], [427, 175], [898, 114], [1070, 74]], "atoms_Å": "Mo 0.000 0.000 0.000; Cl 0.112 -0.174 -2.242; Cl -1.616 -1.111 1.126; Cl 1.840 0.673 1.108; Cl -1.048 2.019 0.031; C 1.765 -4.045 0.857; C 0.522 -4.333 0.027; C 0.407 -3.087 -0.825; O 0.984 -2.022 -0.027; C 1.602 -2.574 1.158; H 2.670 -4.217 0.270; H 1.826 -4.642 1.766; H 0.602 -5.234 -0.579; H -0.352 -4.428 0.674; H -0.620 -2.820 -1.065; H 0.985 -3.150 -1.747; H 0.933 -2.405 2.005; H 2.533 -2.037 1.321"}}, {"species": "THF", "name": "tetrahydrofuran", "formula": "C4H8O", "smiles": "C1CCOC1", "spin": "singlet"}], "run_times": ["search over shapes, conformers and spins, with the learned potential OrbMol-v2, 3 runs (13 to 31 atoms): 16 to 665 s each on 4 vCPUs (AMD EPYC).", "PBE0-D3(BJ) relaxations and vibrations, in the DFT code (31 atoms): 2,385 s on 16 vCPUs (AMD EPYC).", "single points in four functionals, with PBE0's charges and bond orders, in the DFT code, 2 runs (31 atoms): 340 to 503 s each on 16 vCPUs (AMD EPYC).", "PBE0-D3(BJ) relaxations and vibrations, in the DFT code (18 atoms): 3,240 s on 8 vCPUs (AMD EPYC).", "single points in four functionals, with PBE0's charges and bond orders, in the DFT code, 2 runs (18 atoms): 301 to 623 s each on 8 vCPUs (AMD EPYC).", "PBE0-D3(BJ) relaxations and vibrations, in the DFT code (13 atoms): 22 s on 4 vCPUs (AMD EPYC).", "single points in four functionals, with PBE0's charges and bond orders, in the DFT code (13 atoms): 46 s on 4 vCPUs (AMD EPYC).", "PBE0 single points without and with spin–orbit coupling, in the DFT code (31 atoms): 132 s on 16 vCPUs (AMD EPYC).", "PBE0 single points without and with spin–orbit coupling, in the DFT code (18 atoms): 139 s on 8 vCPUs (AMD EPYC).", "PBE0 single points without and with spin–orbit coupling, in the DFT code (13 atoms): 5 s on 4 vCPUs (AMD EPYC).", "PBE0-D3(BJ) single points of the two unrelaxed fragments, in the DFT code (18 atoms): 23 s on 8 vCPUs (AMD EPYC)."]}